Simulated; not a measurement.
{"formula": "Hf5Te4", "space_group": "I4/m", "property": "plasma frequency and Fermi velocity", "method": {"name": "r²SCAN", "program": "The DFT code and BoltzTraP2 26.3.1", "known_error": "In our tests on 28 metals, its plasma frequencies missed the measured ones by 13% in the median and were mostly too high, most of all in the magnets Fe and FeSn, at 1.7 and 2.6 times the measured."}, "notes": ["BoltzTraP2 interpolated the bands from 353 irreducible k-points. The sums over the Fermi surface are at 300 K, without spin–orbit coupling. The plasma frequency is Drude's, unscreened. All electrons are taken to have one mean free path λ, which isn't calculated. Correlations that make electrons heavier are left out."], "values": {"plasma_frequency_eV": 2.65, "rms_fermi_velocity_1e5_m_per_s": 3.29, "resistivity_times_mean_free_path_1e-16_ohm_m2": 24.4, "lowest_plasma_frequency_eV": 2.65, "highest_plasma_frequency_eV": 2.66, "resistivity_times_mean_free_path_along_best_axis_1e-16_ohm_m2": 23.9, "resistivity_times_mean_free_path_along_worst_axis_1e-16_ohm_m2": 24.6}, "structure": {"cell": {"a": 10.713, "c": 3.798}, "sites": [["Hf", "2a", 0, 0, 0], ["Hf", "8h", 0.3105, 0.3689, 0], ["Te", "8h", 0.0523, 0.2836, 0]], "relaxed_in": "r²SCAN", "starting_structure": "a calculated one from the Materials Project"}, "ground_state": {"method": "r²SCAN", "program": "dft", "energy_above_hull_meV_per_atom": 27, "magnetic_order": "none"}, "notes_on_the_results": {"notes": ["The plasma frequency is 2.65 eV in the ab plane and 2.66 along c, with a root mean square of 2.65.", "The resistivity times λ is 24.6 × 10⁻¹⁶ Ω m² in the ab plane and 23.9 along c, with a harmonic mean of 24.4."]}, "run_times": {"this_property": ["r²SCAN single point with band energies, 5 runs (9 atoms, 324 k-points): from 12 s (bands at 53 k-points) to 61 s (bands at 353 k-points) on 16 vCPUs, summing to 2.8 min.", "BoltzTraP2, band interpolation and Boltzmann transport, 3 runs (9 atoms, 6 bands): from 2 s (353 irreducible k-points) to 3 s (143 irreducible k-points) on 4 vCPUs (AMD EPYC), summing to 8 s.", "Together these used 46 vCPU-minutes."]}}